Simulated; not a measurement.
{"formula": "HgAsO3", "space_group": "P-31m", "property": "refractive index and optical absorption", "method": {"name": "r²SCAN by independent particles, moved to HSE06's gap, without excitons, local fields, phonons or spin–orbit coupling", "program": "dft", "known_error": "In our tests on 54 crystals with direct gaps over 1.2 eV, it missed the refractive index measured below the gap by 3% on average, while Abbe numbers were about a quarter too high, and absorption near the edge was often only half the measured."}, "notes": ["If p, d or f levels of Hg form a band edge, spin–orbit coupling mixes them, which can shrink the spread between polarisations.", "The onsets share the error of HSE06's gap. In our tests on 150 semiconductors to which it gave 1 to 4 eV, HSE06 missed the measured gap by 0.3 eV on average, and was up to about 1 eV too narrow in ionic ones.", "The remaining notes are on the crystal's structure and ground state.", "The gap in r²SCAN is typically 20 to 30% too narrow, by our tests."], "caution": "Some of these results are doubtful; see the notes after them.", "values": {"refractive_index_at_long_wavelengths": 2.01, "electronic_permittivity": 4.03, "refractive_index_at_589_nm": 2.09, "refractive_index_at_589_nm_by_polarisation": {"across c": 1.97, "along c": 2.32}, "birefringence_at_long_wavelengths": 0.254, "birefringence_at_589_nm": 0.348, "abbe_number": null, "onset_of_direct_absorption_at_1_per_μm_eV": 2.89, "onset_above_band_gap_eV": 0.36, "onset_of_direct_absorption_at_10_per_μm_eV": 4.02, "direct_absorption_at_589_nm_per_μm": 0, "efficiency_of_an_ideal_solar_cell_0.5_μm_thick_by_direct_absorption_percent": 4.9}, "structure": {"cell": {"a": 4.861, "c": 7.677}, "sites": [["Hg", "2e", 0, 0, 0.3335], ["As", "2c", "1/3", "2/3", 0], ["O", "6k", 0.3783, 0, 0.1335]], "relaxed_in": "r²SCAN", "starting_structure": "a calculated one from the Materials Project"}, "ground_state": {"method": "r²SCAN", "program": "dft", "energy_above_hull_meV_per_atom": 0, "magnetic_order": "none"}, "notes_on_the_results": {"notes": ["Every transition is moved up by 0.76 eV, which makes the least direct gap 2.86 eV, as in HSE06. The band gap in HSE06 is 2.54 eV, and without phonons nothing is absorbed between the two.", "The transition across r²SCAN's least direct gap, at A, is allowed: its Kane energy 2|p|²/m is 4.05 eV, as a mean over polarisations (0.00 across c and 12 along c).", "Some polarisation reaches 1 per μm at 2.86 eV, and at 3.68 eV all of them do, a spread of 0.81 eV. By axis, it is first reached at 3.68 eV across c and 2.86 eV along c.", "Up to 10 eV, the mean ε₂, smoothed by 0.1 eV, has peaks of 4.3 at 5.1 eV and 2.9 at 7.1 eV.", "The mean index rises by 0.0793 from 656 to 486 nm, for an Abbe number of 13.8, which doesn't count, since with phonons the crystal would absorb some of that light across its indirect gap.", "Sunlight (AM1.5G) offers 5.8 mA/cm² above the band gap of 2.54 eV, of which a film 500 nm thick on a mirror, with no reflection at its front, absorbs 2.4 by direct transitions. With only the radiative loss of a perfect absorber with that gap, a film's efficiency would be 4.9%. With so indirect a gap a real film also absorbs with a phonon's help, as silicon does, and could be far more efficient."]}, "run_times": {"this_property": ["HSE06 single point with band energies (10 atoms, 75 k-points, bands at 4 k-points): 20 s on 16 vCPUs (Intel Xeon).", "r²SCAN single point with independent-particle optics (10 atoms, 144 k-points, 86 bands, k·p interpolation between the k-points): 20 s on 4 vCPUs (AMD EPYC).", "r²SCAN single point with independent-particle optics (10 atoms, 144 k-points, 1 k-point for the optics, 16 empty bands): 7 s on 4 vCPUs (AMD EPYC).", "Together these used 7.1 vCPU-minutes."]}}